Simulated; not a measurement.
{"material": "amorphous Si₆₁Li₂₅B₁₄ oxide", "nominal_atomic_percent": {"B": 5.48, "Li": 9.78, "O": 60.86, "Si": 23.87}, "how_its_cells_were_made": "The learned potential PET-MAD-S 1.6 cooled 6 melts of about 100 atoms (starting temperature 4100 to 4500 K) at 110 to 120 K/ps, with its pressure corrected to DFT's, to 45% of their starting temperature, and then to 300 K in a few ps. VASP, in r²SCAN+rVV10 without spin, then relaxed each glass's atoms and volume at 0 K. Springs kept the hot anions from pairing. So fast a quench leaves more disorder than a real glass has, and the composition may really crystallise or unmix.", "cell": "Number 3 of 6. One cell's values scatter about the glass's.", "atoms_in_the_cell": {"B": 6, "Li": 10, "O": 62, "Si": 24}, "structure": {"method": "A learned potential's quench, last relaxed in r²SCAN+rVV10 by our DFT code.", "cubic_cell_side_angstrom": 10.835, "positions_angstrom": {"B": [[5.72, 6.44, 10.7], [6.61, 4.43, 9.84], [8.11, 7.55, 3.9], [4.9, 1.74, 1.0], [2.91, 3.65, 6.2], [6.28, 0.02, 0.03]], "Li": [[0.74, 2.54, 5.57], [2.47, 5.65, 7.5], [8.0, 1.36, 1.42], [4.09, 10.38, 9.89], [1.56, 2.0, 8.45], [6.98, 5.9, 2.05], [0.98, 10.2, 10.8], [1.21, 3.66, 3.56], [9.67, 5.08, 3.35], [0.14, 3.54, 1.3]], "O": [[2.14, 2.94, 1.35], [5.81, 10.46, 4.16], [10.42, 9.78, 6.12], [1.09, 4.77, 10.07], [8.01, 0.03, 5.84], [1.95, 6.75, 0.99], [7.88, 1.06, 3.4], [9.55, 8.04, 7.92], [3.51, 4.87, 0.28], [9.71, 2.48, 2.24], [9.64, 5.96, 9.6], [9.95, 1.44, 4.87], [6.26, 1.87, 5.23], [9.0, 8.66, 3.92], [0.32, 5.37, 7.55], [2.45, 6.79, 9.3], [4.06, 3.04, 5.76], [7.19, 8.73, 1.83], [5.44, 9.66, 0.22], [6.55, 3.1, 10.1], [6.04, 1.04, 1.08], [4.15, 5.07, 7.87], [8.54, 8.15, 10.46], [2.51, 9.5, 9.78], [7.73, 10.63, 0.14], [3.05, 10.44, 4.04], [2.68, 4.93, 5.57], [0.51, 5.06, 2.37], [0.19, 7.71, 2.57], [8.42, 3.56, 4.25], [1.56, 1.8, 3.99], [2.3, 6.7, 3.65], [1.3, 1.29, 10.2], [4.51, 8.57, 5.3], [0.08, 4.44, 5.0], [3.38, 4.5, 3.04], [8.11, 1.57, 8.83], [10.1, 3.35, 8.94], [3.82, 1.24, 0.29], [10.81, 7.15, 5.73], [1.32, 8.4, 7.58], [10.16, 1.13, 7.36], [9.68, 9.65, 1.56], [4.57, 8.84, 2.64], [5.85, 6.94, 6.91], [8.58, 3.06, 6.79], [5.73, 2.35, 7.7], [6.48, 5.29, 0.1], [5.34, 6.87, 9.49], [8.31, 6.42, 3.21], [4.83, 6.15, 4.5], [4.8, 2.96, 1.61], [0.28, 8.2, 9.98], [5.88, 0.54, 9.57], [1.99, 3.09, 6.97], [6.96, 7.75, 4.67], [0.44, 10.14, 3.6], [6.46, 4.28, 5.93], [5.42, 7.08, 1.04], [6.71, 4.95, 8.59], [8.84, 5.52, 6.1], [1.85, 0.32, 1.74]], "Si": [[8.31, 9.28, 0.78], [5.44, 5.93, 8.11], [10.69, 4.86, 9.01], [5.6, 8.64, 1.45], [10.72, 8.35, 6.81], [2.21, 1.45, 0.63], [3.47, 3.87, 1.57], [6.54, 1.89, 9.0], [1.71, 0.34, 3.41], [3.33, 5.61, 4.24], [1.21, 6.49, 2.43], [8.06, 4.16, 5.73], [10.49, 5.56, 6.02], [10.26, 9.04, 2.98], [9.61, 0.32, 6.02], [6.97, 0.56, 4.68], [2.27, 5.8, 10.58], [9.26, 2.31, 8.02], [4.42, 9.62, 4.07], [9.09, 2.17, 3.65], [1.74, 8.29, 9.16], [9.69, 7.59, 9.48], [5.58, 2.93, 6.2], [5.58, 7.33, 5.37]]}}, "density": {"method": "The volume that VASP's r²SCAN+rVV10 gave after the learned potential's quench.", "known_error": "It was 4% from the measured density (root mean square) in 45 oxide glasses and dense films.", "g_per_cm3": 2.35}, "thermal_conductivity": {"method": "Calculated by the harmonic theory of Allen and Feldman, in r²SCAN+rVV10 without spin, by our plane-wave PAW DFT code. That relaxed the cell's atoms again at its volume, to 0.003 eV/Å, and found its force constants by perturbation theory, at 500 eV and Γ. They were interpolated to 4×4×4 wavevectors, with the long-ranged forces of the Born charges. A mode's diffusivity sums its couplings to the others by the heat flux, and we gave that sum's delta function a Gaussian's standard deviation of 1.5 meV, which is four spacings of the lower half of the modes. The modes have Bose–Einstein statistics, and the structure is frozen at every temperature. Anharmonicity, the long free paths of sound waves, any electrons' heat and a film's interfaces are left out.", "known_error": "It usually reads low, and it failed its check on films. For about 55 bulk oxide glasses at room temperature, it gave a median 0.8 of the measured value, and 0.65 to 1.1 for eight in ten. About a quarter of those were measured as diffusivities, which we multiplied by our own heat capacities. For 19 oxide and nitride films the median was 0.8 too, but that range was 0.5 to 1.6, and it predicted the changes between one laboratory's films no better than assuming none. In–Zn and In–Ga–Zn oxides read 0.45 to 0.75, and no oxide of Hf or Zr could be checked. Other temperatures are nearly unchecked, and the cold values can be much lower still, as Si₃N₄'s was at 100 K.", "at_300_k_w_per_m_k": 0.909, "along_x_y_and_z_at_300_k_w_per_m_k": [0.844, 1.04, 0.84], "by_temperature_w_per_m_k": {"100 K": 0.434, "150 K": 0.615, "200 K": 0.743, "250 K": 0.837, "300 K": 0.909, "400 K": 1.01, "500 K": 1.07, "600 K": 1.11}}, "dielectric_response": {"method": "Perturbation theory in r²SCAN+rVV10 by our DFT code, on a shifted 2×2×2 mesh, with the ions' part from the harmonic modes at Γ. One soft mode can dominate that part in a cell.", "known_error": "These weren't themselves checked against measurements. In 356 oxide cells both constants were a median 2% above those of a method in VASP, whose static constant erred by about 25% against measured oxides. That one was 1.6 to 1.8 times too high for five of nine films with much La or Zr, and only 0.4 to 0.6 of the four highest measured constants, those of Nb₂O₅, SrTa₂O₆, LaLuO₃ and a bismuth borate.", "electronic_dielectric_constant": 2.32, "static_dielectric_constant": 5.13, "mean_born_charges_e": {"B": 2.18, "Li": 1.08, "O": -1.61, "Si": 3.17}}, "run_times": ["r²SCAN+rVV10 relaxation, perturbation theory with a field and Allen–Feldman sums in our DFT code (102 atoms): 262 s on 16 vCPUs (AMD EPYC)."]}